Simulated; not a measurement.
{"property": "hyperfine couplings of a paramagnetic defect, as ESR and ENDOR would see them", "host": "silicon", "formula": "Si", "defect": "an interstitial H", "symbol": "H_i", "charge": 0, "spin_S": "1/2", "method": "Every coupling is calculated by DFT, and not measured, in the plane-wave PAW program VASP 6.6.1 (a patched build), with the tensors as in Szász, Hornos, Marsman and Gali (Phys. Rev. B 88, 075202). Each is under its method's name: the screened hybrid HSE06; DD-PBE0, an unscreened hybrid with a share of 1/ε∞ = 0.089 of exact exchange (with ε∞ from HSE06 in our DFT code); the meta-GGA r²SCAN; or the GGA PBEsol. With less exact exchange a trapped carrier tends to spread further. The cell has 216 sites, on r²SCAN's lattice from our DFT code, with the Γ point alone, a cutoff of 400 eV and the PAW files H and Si_GW. The starting structure and the spin came from an earlier search over sites, shapes and spins, in r²SCAN and HSE06 in our DFT code. HSE06 relaxed it at that spin, aiming at forces under 0.05 eV/Å. Each method was then made self-consistent at that one structure and spin, from HSE06's orbitals. To show the one k-point's error, which is probably smaller in the hybrids, PBEsol was also run on a 2×2×2 Monkhorst–Pack mesh. It leaves out the frozen core's polarisation at Si. The calculation is scalar-relativistic, with no spin–orbit coupling, and so has no g shift and no orbital term. It has no vibrations either. Nuclear spins, moments and abundances are from EasySpin's table, after Stone (IAEA INDC(NDS)-0658 and 0650).", "lab_check": "For nuclei other than transition-metal guests' own, the method passed its check against 73 measured couplings of 45 centres: HSE06's median error in a coupling's size was 7%, with 65 within 30%. DD-PBE0's was 7%, r²SCAN's 10% and PBEsol's 19%. HSE06's median error in 16 measured quadrupole couplings' sizes was 8%, and 58 of 71 centres had the point group of their source's model. Signs weren't checked, and many of the measured values were read from abstracts or from others' tables. Another 8 measured centres have no finished calculation.", "known_error": "In tests in HSE06 on a few centres, the largest coupling of the atom with the most spin changed by up to 7% in a cell twice as large (5 centres, in SiC, AlN, Si₃N₄ and HfO₂), by up to 3% with a higher cutoff and finer grids (9 centres), and by under 1% when relaxed further (10). In the first two of those tests, weaker couplings changed by up to 11% and 6%. All of those were at the Γ point. For five more centres in smaller cells of InGaZnO₄, In₂O₃ and ZnO, three of them at a mean-value point, the higher cutoff and finer grids changed none by over 4%. In narrower gaps the spin reaches further, and the errors are larger: for Se⁺ in Si, in PBEsol, 512 sites on a mesh changed the nearest Si's coupling by about 20%, and a weaker one by over a factor of two. Each PAW file was tested on a few small radicals or free ions, against all-electron X2C in PySCF in the same functional, with the coupling's operator by our own code. Each isotope below has VASP's error in a for the worst test with s-like spin, and for the worst with pure p or d spin, whose a comes from polarisation alone, where there was such a test. Those errors are percentages of the all-electron HSE06 value, and a positive one lies on the side away from zero. With p or d spin, much of r²SCAN's and PBEsol's difference from HSE06 in a is this error in the core's treatment, so b and the atoms' spins compare the functionals more fairly. The field gradients weren't tested in that way. Quadrupole couplings of B, Zn, Ga, Ge and In may be somewhat off. Searching 61 defects again, with three times the random moves, found a lower state at 7 of their 183 stable charges (4%).", "definitions": "Couplings are for H = S·A·I, with the state's whole spin S, and include the sign of the isotope's magnetic moment. The isotropic part a is the contact term. The axial part b is half of the dipolar principal value of largest size, so an axial tensor has a + 2b along its axis and a − b across it. At g = 2, 28.0 MHz splits a line by 1 mT. Vzz is the electric field gradient's principal value of largest size, and η is |Vxx − Vyy|/|Vzz|. In the methods other than HSE06, b and Vzz are from the principal values whose axes lie nearest to HSE06's. An atom's spin is the net spin, in electrons, of all the space that is nearer to it than to any other atom, so a vacancy's is shared among its neighbours. The parts by angular momentum are those within its PAW sphere, which misses much of a diffuse orbital and can take in some of a neighbour's. Places are in Å from the defect's middle. They and the axes are in the Cartesian frame of the primitive cell below. A small v is a vacancy.", "notes": ["In the search this charge was never the lowest, at any Fermi level in the gap, so it would be seen only out of equilibrium, as after light or irradiation.", "In HSE06 14% of the net spin lies on the half of the cell's atoms that are furthest from the defect and from its main spins, so its couplings probably depend on the cell's size.", "In PBEsol on the mesh a level is partly filled, or a filled one lies above an empty one, so there the state isn't a gapped ground state at this spin."], "structure_in_HSE06": {"in_words": "One H lies between the sites, with 2 Si at 1.62 Å. Of the host's other atoms, these have drawn apart: Si–Si from 2.36 to 3.24 Å.", "atoms_as_element_x_y_z_spin": ["H 0.00 0.00 0.00 0.06", "Si -0.94 -0.93 -0.94 0.16", "Si 0.93 0.94 0.94 0.16", "Si 2.10 2.11 -0.69 0.01", "Si -2.11 -2.10 0.68 0.01", "Si 2.10 -0.69 2.11 0.01", "Si 0.68 -2.11 -2.11 0.01", "Si -0.70 2.11 2.11 0.01", "Si -2.11 0.69 -2.11 0.01"]}, "spin_on_all_atoms_by_element": {"HSE06": {"H": 0.07, "Si": 0.94}, "DD-PBE0": {"H": 0.06, "Si": 0.94}, "r²SCAN": {"H": 0.06, "Si": 0.94}, "PBEsol": {"H": 0.05, "Si": 0.95}, "PBEsol on the mesh": {"H": 0.05, "Si": 0.95}}, "isotopes": {"¹H": {"I": "1/2", "γ/2π_MHz/T": 42.577, "natural_abundance_percent": 99.9885, "tests_on_radicals": {"with s-like spin": {"all_electron_a_in_HSE06_MHz": 1440, "VASP's_error_percent": {"HSE06": 0, "r²SCAN": 1, "PBEsol": 0}}}}, "²⁹Si": {"I": "1/2", "γ/2π_MHz/T": -8.465, "natural_abundance_percent": 4.6832, "tests_on_radicals": {"with s-like spin": {"all_electron_a_in_HSE06_MHz": -416, "VASP's_error_percent": {"HSE06": 1, "r²SCAN": -5, "PBEsol": 2}}, "with pure p spin": {"all_electron_a_in_HSE06_MHz": -145, "VASP's_error_percent": {"HSE06": 3, "r²SCAN": -15, "PBEsol": 8}}, "VASP's_error_in_b_in_HSE06_percent": -1}}}, "about_the_shells": "No symmetry was imposed on the runs. The approximate point group has those of the crystal's operations that keep the nearby atoms within 0.07 Å (0.2 Å in a flexible network, if its bonds match), and the main spins and their couplings within 15%, in HSE06 or on a mesh if one was run. Spins and tensors are averaged over it, since the supercell and its k-point often have less symmetry than the defect. Where they split like nuclei by more than that, the group found is too low. A shell is the nuclei of one element that lie about as far from the defect's middle and whose principal values match within about 5% of the largest, by symmetry or by chance. Its values are their mean, and its place, neighbours and axis are those of one of them. Only the defect's own atoms, those with the most spin and the most strongly coupled are given, and none that lies nearly as close to the defect's image in the next cell. The values are for one frozen structure, whose spin can be gathered on fewer atoms than ESR finds. A real centre that hops or tunnels between like distortions shows their average, and one on another of the host's sites may differ.", "approximate_point_group": "D3d", "shells": [{"nucleus": "¹H", "count": 1, "role": "the defect's own", "place_Å": "0.00 0.00 0.00", "from_the_nearest_atom_with_the_most_spin_Å": 1.62, "neighbours": "2 Si at 1.62 Å", "spin_on_each_atom": {"HSE06": 0.065, "DD-PBE0": 0.059, "r²SCAN": 0.063, "PBEsol": 0.05, "PBEsol on the mesh": 0.049}, "spin_in_its_sphere_in_HSE06": {"s": -0.01, "p": 0.006}, "isotropic_a_MHz": {"HSE06": -42.9, "DD-PBE0": -30.8, "r²SCAN": -48.9, "PBEsol": -16.4, "PBEsol on the mesh": -15.8}, "axial_b_MHz": {"HSE06": 10.6, "DD-PBE0": 9.2, "r²SCAN": 10.6, "PBEsol": 7.34, "PBEsol on the mesh": 7.12}, "principal_values_in_HSE06_MHz": [-53.6, -53.6, -21.7], "axis_of_b_in_HSE06": "0.58 0.58 0.58"}, {"nucleus": "²⁹Si", "count": 2, "role": "the one with the most spin in HSE06", "place_Å": "-0.94 -0.93 -0.94", "neighbours": "1 H at 1.62 Å and 3 Si at 2.32 Å", "spin_on_each_atom": {"HSE06": 0.159, "DD-PBE0": 0.141, "r²SCAN": 0.157, "PBEsol": 0.115, "PBEsol on the mesh": 0.111}, "spin_in_its_sphere_in_HSE06": {"s": 0.012, "p": 0.071, "d": -0.001}, "isotropic_a_MHz": {"HSE06": -96.9, "DD-PBE0": -78.6, "r²SCAN": -103, "PBEsol": -65.5, "PBEsol on the mesh": -64.4}, "axial_b_MHz": {"HSE06": -22.5, "DD-PBE0": -20.2, "r²SCAN": -22.6, "PBEsol": -16.4, "PBEsol on the mesh": -16.1}, "principal_values_in_HSE06_MHz": [-142, -74.4, -74.4], "axis_of_b_in_HSE06": "0.58 0.58 0.58"}, {"nucleus": "²⁹Si", "count": 6, "place_Å": "0.67 -4.79 -4.79", "from_the_nearest_atom_with_the_most_spin_Å": 5.69, "neighbours": "4 Si at 2.35 to 2.36 Å", "spin_on_each_atom": {"HSE06": 0.012, "DD-PBE0": 0.012, "r²SCAN": 0.012, "PBEsol": 0.011, "PBEsol on the mesh": 0.01}, "spin_in_its_sphere_in_HSE06": {"s": 0.003, "p": 0.003}, "isotropic_a_MHz": {"HSE06": -26.4, "DD-PBE0": -25.8, "r²SCAN": -25.7, "PBEsol": -25.7, "PBEsol on the mesh": -23.5}, "axial_b_MHz": {"HSE06": -0.88, "DD-PBE0": -0.81, "r²SCAN": -0.91, "PBEsol": -0.68, "PBEsol on the mesh": -0.62}, "principal_values_in_HSE06_MHz": [-28.2, -25.8, -25.3], "axis_of_b_in_HSE06": "0.79 -0.43 -0.43"}, {"nucleus": "²⁹Si", "count": 6, "caution": "Some of these results are doubtful; see the notes after them.", "place_Å": "0.69 3.45 3.44", "from_the_nearest_atom_with_the_most_spin_Å": 3.55, "neighbours": "4 Si at 2.34 to 2.36 Å", "spin_on_each_atom": {"HSE06": 0.014, "DD-PBE0": 0.014, "r²SCAN": 0.013, "PBEsol": 0.013, "PBEsol on the mesh": 0.012}, "spin_in_its_sphere_in_HSE06": {"s": 0.001, "p": -0.001, "d": 0.002}, "isotropic_a_MHz": {"HSE06": -10.4, "DD-PBE0": -9.42, "r²SCAN": -10.1, "PBEsol": -7.54, "PBEsol on the mesh": -4.28}, "axial_b_MHz": {"HSE06": 0.6, "DD-PBE0": 0.46, "r²SCAN": 0.64, "PBEsol": 0.28, "PBEsol on the mesh": 0.19}, "principal_values_in_HSE06_MHz": [-11.5, -10.6, -9.23], "axis_of_b_in_HSE06": "-0.10 0.70 0.70", "notes_on_the_results": {"caution": ["Between the one k-point and the mesh, PBEsol differs by over a third in this shell's largest hyperfine coupling, so every method is rough there."]}}, {"nucleus": "²⁹Si", "count": 6, "place_Å": "4.76 -0.67 -0.68", "from_the_nearest_atom_with_the_most_spin_Å": 4.46, "neighbours": "4 Si at 2.35 to 2.36 Å", "spin_on_each_atom": {"HSE06": 0.003, "DD-PBE0": 0.004, "r²SCAN": 0.003, "PBEsol": 0.004, "PBEsol on the mesh": 0.004}, "spin_in_its_sphere_in_HSE06": {"s": 0.001}, "isotropic_a_MHz": {"HSE06": -8.17, "DD-PBE0": -9.37, "r²SCAN": -8.68, "PBEsol": -11.4, "PBEsol on the mesh": -11.3}, "axial_b_MHz": {"HSE06": -0.24, "DD-PBE0": -0.24, "r²SCAN": -0.32, "PBEsol": -0.23, "PBEsol on the mesh": -0.1}, "principal_values_in_HSE06_MHz": [-8.66, -7.99, -7.87], "axis_of_b_in_HSE06": "-0.55 0.59 0.59"}, {"nucleus": "²⁹Si", "count": 6, "caution": "Some of these results are doubtful; see the notes after them.", "place_Å": "-6.13 2.05 2.04", "from_the_nearest_atom_with_the_most_spin_Å": 6.68, "neighbours": "4 Si at 2.36 Å", "spin_on_each_atom": {"HSE06": 0.001, "DD-PBE0": 0.001, "r²SCAN": 0.001, "PBEsol": 0.002, "PBEsol on the mesh": 0.002}, "spin_in_its_sphere_in_HSE06": {"s": 0.001}, "isotropic_a_MHz": {"HSE06": -6.94, "DD-PBE0": -8.05, "r²SCAN": -7.51, "PBEsol": -9.29, "PBEsol on the mesh": -2.99}, "axial_b_MHz": {"HSE06": -0.02, "DD-PBE0": -0.02, "r²SCAN": -0.02, "PBEsol": -0.02, "PBEsol on the mesh": -0.03}, "principal_values_in_HSE06_MHz": [-6.97, -6.93, -6.92], "notes_on_the_results": {"caution": ["Between the one k-point and the mesh, PBEsol differs by over a third in this shell's largest hyperfine coupling, so every method is rough there."]}}, {"nucleus": "²⁹Si", "count": 2, "place_Å": "-4.77 -4.76 -4.77", "from_the_nearest_atom_with_the_most_spin_Å": 6.64, "neighbours": "4 Si at 2.36 Å", "spin_on_each_atom": {"HSE06": 0.001, "DD-PBE0": 0.001, "r²SCAN": 0.001, "PBEsol": 0.001, "PBEsol on the mesh": 0.002}, "spin_in_its_sphere_in_HSE06": {"s": 0.001}, "isotropic_a_MHz": {"HSE06": -6.77, "DD-PBE0": -7.76, "r²SCAN": -7.43, "PBEsol": -9.82, "PBEsol on the mesh": -10.1}, "axial_b_MHz": {"HSE06": -0.04, "DD-PBE0": -0.04, "r²SCAN": -0.04, "PBEsol": -0.04, "PBEsol on the mesh": -0.05}, "principal_values_in_HSE06_MHz": [-6.85, -6.72, -6.72]}, {"nucleus": "²⁹Si", "count": 6, "place_Å": "2.04 4.78 2.04", "from_the_nearest_atom_with_the_most_spin_Å": 4.15, "neighbours": "4 Si at 2.35 to 2.36 Å", "spin_on_each_atom": {"HSE06": 0.003, "DD-PBE0": 0.004, "r²SCAN": 0.003, "PBEsol": 0.004, "PBEsol on the mesh": 0.004}, "spin_in_its_sphere_in_HSE06": {"s": 0.001}, "isotropic_a_MHz": {"HSE06": -6.57, "DD-PBE0": -6.64, "r²SCAN": -6.63, "PBEsol": -6.65, "PBEsol on the mesh": -4.89}, "axial_b_MHz": {"HSE06": -0.06, "DD-PBE0": -0.06, "r²SCAN": -0.06, "PBEsol": -0.07, "PBEsol on the mesh": -0.07}, "principal_values_in_HSE06_MHz": [-6.69, -6.51, -6.5], "axis_of_b_in_HSE06": "0.71 -0.03 0.71"}], "agreement_between_methods": {"about": "Each is against HSE06. The overlap is 1 − Σ|s − s′|/Σ(|s| + |s′|) over all atoms, and is 1 where their spins are the same. The counts and the mean are over the shells above that have a principal value of 5 MHz or more in HSE06, and the mean is of the changes' sizes, in the principal value whose axis lies nearest to that of HSE06's largest.", "DD-PBE0": {"overlap_of_the_atoms'_spins": 0.96, "shells_with_the_same_sign_of_a": "8 of 8", "same_strongest_shell": true, "mean_change_in_the_largest_principal_value_percent": 12}, "r²SCAN": {"overlap_of_the_atoms'_spins": 0.97, "shells_with_the_same_sign_of_a": "8 of 8", "same_strongest_shell": true, "mean_change_in_the_largest_principal_value_percent": 6}, "PBEsol": {"overlap_of_the_atoms'_spins": 0.89, "shells_with_the_same_sign_of_a": "8 of 8", "same_strongest_shell": true, "mean_change_in_the_largest_principal_value_percent": 29}}, "host_crystal": {"space_group": "Fd-3m", "primitive_cell_Å": ["0.0000 2.7221 -2.7221", "-2.7221 -2.7221 0.0000", "0.0000 2.7221 2.7221"], "supercell_matrix": [[-3, -6, -3], [-3, 0, 3], [-3, 0, -3]], "nearest_image_Å": 16.3}, "run_times": ["a rough start in PBEsol or PBEsol+U, an HSE06 relaxation, and the couplings in HSE06 and then in the three other methods, and in PBEsol on a mesh, in VASP (217 atoms): 4,259 s on 32 vCPUs (AMD EPYC)."]}